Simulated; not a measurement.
{"formula": "Ba2Ag7Ga2", "space_group": "C2/m", "property": "orbital make-up of the electronic states", "method": {"name": "r²SCAN, with Löwdin's projections of the states", "program": "our DFT code", "known_error": "In our tests on 61 crystals, our DFT code and VASP agreed within 0.05 eV on a centre and 1 point on a share nine times in ten, but another choice of orbitals often changes a share by 10 to 60% of itself, and typically moves a centre by 0.1 eV, or by 0.3 for an early metal's d and 0.7 for a metal's p."}, "notes": ["Our DFT code projects the states on free atoms' orbitals, made orthogonal by Löwdin's method, and our own script averages over energy, so counts and shares are approximate.", "A shell's centre is the mean energy of the middle 80% of its filled states, over all its element's atoms, and its marks are the means around their 10% and 90% points. Its count includes its share of the bonds, so a formally empty shell has one too.", "Energies are from the Fermi level, and states are counted down to −12 eV, or −17 for Ba 5p, Ga 4s and Ga 4p. A shell may have gaps between its marks, so its centre is a mean and needn't be a level. Weight in a distant band can pull a mark far out, and the centre too.", "Densities of states are of both spins, and are converged to about 5%, except beside narrow peaks and in dips. Those at the Fermi level are averaged over about 0.1 eV, so beside a steep edge they take in its tail.", "The rest of the states lies in shells that aren't named, such as most elements' outer s, or in no orbital, as between the atoms. Most metals' empty p shells aren't projected on, so their neighbours' counts and shares take in part of that weight.", "The empty d shell of Ba is projected on for the shares, and not for the counts.", "The d shell of Ba is wide enough to take in part of the neighbours' states, so its weight at the Fermi level can be too high.", "These states are calculated without spin–orbit coupling, which would split Ba 5p."], "structure": {"cell": {"a": 11.823, "b": 7.777, "c": 6.466, "beta": 120.2}, "sites": [["Ba", "4g", 0, 0.2504, 0], ["Ag", "2c", 0, 0, 0.5], ["Ag", "4i", 0.2399, 0, 0.9479], ["Ag", "8j", 0.1443, 0.3144, 0.6231], ["Ga", "4i", 0.2254, 0, 0.5295]], "relaxed_in": "r²SCAN", "starting_structure": "a calculated one from the Alexandria database"}, "values": {"filled_shells": {"Ba 5p": {"electrons_per_atom": 6.0, "centre_eV": -14.12, "lower_mark_eV": -14.5, "upper_mark_eV": -13.9}, "Ag 4d": {"electrons_per_atom": 9.8, "centre_eV": -4.92, "lower_mark_eV": -5.9, "upper_mark_eV": -3.9}, "Ga 4s": {"electrons_per_atom": 1.6, "centre_eV": -6.24, "lower_mark_eV": -8.2, "upper_mark_eV": -1.5}, "Ga 4p": {"electrons_per_atom": 2.8, "centre_eV": -2.39, "lower_mark_eV": -5.9, "upper_mark_eV": -0.3}}, "states_at_the_fermi_level_per_eV_per_atom": 0.4, "mean_states_per_eV_per_atom_in_ranges_from_the_fermi_level": {"−1.5 to 0 eV": 0.37, "−0.3 to 0 eV": 0.41, "0 to 0.3 eV": 0.48, "0 to 1.5 eV": 0.45}, "shares_at_the_fermi_level_percent": {"Ga 4p": 33, "Ba 5d": 30, "Ag 4d": 8, "Ga 4s": 3, "the rest": 25}, "states_at_the_fermi_level_per_eV_per_atom_of_its_element": {"Ba 5d": 0.67, "Ag 4d": 0.05, "Ga 4s": 0.075, "Ga 4p": 0.74}}, "ground_state": {"method": "r²SCAN", "program": "our DFT code", "energy_above_hull_meV_per_atom": 82, "magnetic_order": "none"}, "notes_on_the_results": {"notes": ["Within 1.5 eV of the Fermi level the density of states, per eV and atom and averaged over about 0.1 eV, is highest (0.54) at −0.65 eV. Within 1.5 eV of the Fermi level it is lowest (0.27) at −1.15 eV."]}, "run_times": {"this_property": ["Our DFT code, r²SCAN single point with density of states, 2 runs (11 atoms, 252 k-points, 1,452-point k-mesh for the density of states): 79 s to 2.0 min each on 16 vCPUs (Intel Xeon).", "Of these, the runs added for the analysis of the shells (methods run: r²SCAN) used 21 vCPU-minutes.", "Of these, the runs added for the analysis of the Fermi level (methods run: r²SCAN) used 33 vCPU-minutes.", "A calculation may also rest on runs that weren't added for it."]}}